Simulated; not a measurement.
{"formula": "RbK2CuF6", "space_group": "P2_1/c", "property": "electric field gradients and quadrupole couplings", "method": {"name": "r²SCAN", "program": "dft", "known_error": "In our tests on 74 crystals, none a known magnet or with a U, 83 quadrupole couplings lay typically 10% from the measured ones, but small ones can be far off, and in four salts with nearly degenerate d orbitals Fe's Mössbauer splittings were mostly 1.6 to 3 times too large."}, "notes": ["The gradients are for atoms at rest. Vzz is the tensor's principal value of largest size. A coupling is the size of eQVzz/h, for the isotope's tabulated quadrupole moment Q (Stone, IAEA, INDC(NDS)-0833, 2021). A site's number counts its element's sites in the structure's order.", "The gradients are those of the magnetic state, whose order, uneven filling of the orbitals or slight distortion can give a site a gradient or an asymmetry that the structure's symmetry forbids. Where it makes a site's atoms differ, the largest is given. An NQR line leaves out the hyperfine field of that order, which would split it.", "The remaining notes are on the crystal's structure and ground state.", "r²SCAN can choose the wrong magnetic order, or give one to a crystal that really has none."], "caution": "Some of these results are doubtful; see the notes after them.", "values": {"sites": {"Rb": {"Vzz_1e21_V_per_m2": -2.66, "asymmetry": 0.77, "isotope": "87Rb", "quadrupole_coupling_size_MHz": 8.57, "highest_NQR_line_MHz": 4.69}, "K": {"Vzz_1e21_V_per_m2": -1.46, "asymmetry": 0.96, "isotope": "39K", "quadrupole_coupling_size_MHz": 2.12, "highest_NQR_line_MHz": 1.21}, "Cu": {"Vzz_1e21_V_per_m2": 0.63, "asymmetry": 0.14, "Vzz_axis": "towards a neighbouring F", "isotope": "63Cu", "quadrupole_coupling_size_MHz": 3.33, "highest_NQR_line_MHz": 1.67}, "F1": {"Vzz_1e21_V_per_m2": 11.9, "asymmetry": 0.08}, "F2": {"Vzz_1e21_V_per_m2": 12.2, "asymmetry": 0.08}, "F3": {"Vzz_1e21_V_per_m2": 12.2, "asymmetry": 0.03}}}, "structure": {"cell": {"a": 6.079, "b": 6.411, "c": 10.544, "beta": 124.85}, "sites": [["Rb", "2a", 0, 0, 0], ["K", "4e", 0.2275, 0.0546, 0.7456], ["Cu", "2d", 0.5, 0, 0.5], ["F", "4e", 0.2046, 0.1621, 0.4577], ["F", "4e", 0.2771, 0.7423, 0.9259], ["F", "4e", 0.4074, 0.0581, 0.2988]], "relaxed_in": "r²SCAN", "starting_structure": "a calculated one from the Alexandria database"}, "ground_state": {"method": "r²SCAN", "program": "dft", "energy_above_hull_meV_per_atom": 27, "magnetic_order": "antiferromagnetic", "kind_of_order_is_decided_in_this_method": false}, "notes_on_the_results": {"notes": ["Among the atoms of Cu, Vzz lies along 2 different directions.", "By Löwdin's projections, Cu's d orbitals hold 8.77 electrons, and dxy + dx²−y² − (dxz + dyz)/2 − dz² is 0.00, with z along the axis of Vzz. These counts move charge from anions to cations, so they compare only between sites with like neighbours, and to about 0.03 electron. A positive imbalance makes Vzz more positive, but uneven p orbitals, which aren't counted, often outweigh it.", "Where the asymmetry is near 1, Vzz's sign and axis say little.", "The remaining notes are on the crystal's structure and ground state.", "The magnetic order is undecided, since the lowest states are too close to rank with confidence.", "The gap depends on the order: in r²SCAN and on the same k-points, another state, with a net moment of 2.0 μB per formula unit, has a gap that is 0.13 eV narrower.", "Without a U, the gap in r²SCAN of a compound with moments on an open d shell can be several times too narrow."]}, "run_times": {"this_property": ["r²SCAN single point with electric field gradients (40 atoms, 54 k-points, spin-polarised): 50 s on 16 vCPUs (Intel Xeon).", "r²SCAN single point (40 atoms, 54 k-points, spin-polarised): 67 s on 16 vCPUs (Intel Xeon).", "Together these used 31 vCPU-minutes."]}}